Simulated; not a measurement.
{"formula": "Cs3Pr(PO4)2", "space_group": "P-3m1", "property": "band gap", "method": {"name": "HSE06, without phonons or spin–orbit coupling", "program": "our DFT code"}, "notes": ["Real 4f levels can lie within the gap, and absorb light below it.", "The remaining notes are on the crystal's structure and ground state.", "Pr is calculated as trivalent, with its 4f electrons held in the core, so their moment and levels are left out. Its PAW file is pslibrary's, regenerated with an added f projector that was set by agreement with VASP.", "Pr's filled 4f level can really lie above the anions' bands, and narrow the gap greatly. Pr₂O₃'s measured optical gap is 3.9 eV (quoted by Boust et al., arXiv:2110.00400), while in our test HSE06 gave 5.3 with Pr's 4f shell frozen."], "values": {"band_gap_eV": 6.3, "gap_type": "indirect", "valence_top_at": "A", "conduction_bottom_at": "Γ", "least_direct_gap_eV": 6.38, "least_direct_gap_at": "Γ"}, "structure": {"cell": {"a": 5.913, "c": 8.653}, "sites": [["Cs", "1a", 0, 0, 0], ["Cs", "2d", "1/3", "2/3", 0.2311], ["Pr", "1b", 0, 0, 0.5], ["P", "2d", "1/3", "2/3", 0.7193], ["O", "2d", "1/3", "2/3", 0.8953], ["O", "6i", 0.1907, 0.8093, 0.658]], "relaxed_in": "r²SCAN", "starting_structure": "a calculated one from the Alexandria database"}, "ground_state": {"method": "r²SCAN", "program": "our DFT code", "energy_above_hull_meV_per_atom": 0, "band_gap_eV": 5.26, "magnetic_order_without_4f_moments": "none"}, "notes_on_the_results": {"on_the_method": {"known_error": "In our tests on 19 crystals other than halides to which it gave over 6 eV, HSE06 missed the measured gap, mostly an edge of absorption, by 0.65 eV on average, and was usually too narrow."}}, "run_times": {"this_property": ["Our DFT code, HSE06 single point with band energies (14 atoms, 36 k-points, bands at 4 k-points): 97 s on 16 vCPUs (Intel Xeon)."]}}